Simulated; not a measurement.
{"formula": "Sc2CoCu", "space_group": "Fm-3m", "property": "optical response and colour of a metal", "method": {"name": "r²SCAN", "program": "dft", "known_error": "In our tests on 21 metals, its reflectance near 633 nm missed the measured one by 4 percentage points in the median, but by 19 to 28 in copper, TiN and AuAl₂, and in an earlier test by 38 in VN."}, "notes": ["The spectrum is that of independent particles, without local fields or spin–orbit coupling. The free electrons' damping isn't calculated, but taken as 0.1 eV. The transitions between bands are smeared by 0.1 eV, and their lifetimes, which would smooth peaks and dips, are left out.", "A reflectance is a flat surface's at normal incidence, and the colour is that of its mirror reflection in daylight. They and ε are means over polarisations. The film is free-standing and has that mean ε, and the sunlight is AM1.5G. The sphere is far smaller than the wavelength, and a value for a range is a mean over photon energy. The dip is the lowest clear local minimum from 390 to 750 nm, and its place is only rough.", "The lowest plasmon is taken as the first energy at which ε₁ rises through zero with an ε₂ under 2, or under 5 if that zero is sharp. The strongest peak of energy loss can lie far higher. Over 8 eV ε₁ often grazes zero, so the plasmon can be many eV wide, and another zero could have counted. Its energy hasn't been tested against measurement.", "The remaining notes are on the crystal's structure and ground state.", "r²SCAN puts the magnetic metals Cr, Fe and Co too low in energy beside many of their compounds, so one that has been made can seem unstable, most of all where that element is among its competing phases.", "r²SCAN can give a metal moments that are too large, or that the real one lacks, and can choose the wrong order."], "caution": "Some of these results are doubtful; see the notes after them.", "structure": {"cell": {"a": 6.393}, "sites": [["Sc", "8c", 0.25, 0.25, 0.25], ["Co", "4a", 0, 0, 0], ["Cu", "4b", 0.5, 0.5, 0.5]], "relaxed_in": "r²SCAN", "starting_structure": "a calculated one from the Materials Project"}, "values": {"unscreened_plasma_energy_of_free_electrons_eV": 3.35, "polarisation_of_plasmon_and_onset": "in the direction in which the crystal conducts best", "lowest_plasmon_eV": 13.41, "interband_onset_eV": null, "reflectance_percent": {"450 nm": 40, "550 nm": 53, "633 nm": 53, "650 nm": 53}, "permittivity_at_633_nm": {"ε1": -1.0, "ε2": 18}, "dip_in_reflectance": {"wavelength_nm": 420, "reflectance_percent": 36}, "interband_ε2": {"0.5 eV": 73, "0.75 eV": 44, "1 eV": 26, "1.25 eV": 20, "1.5 eV": 17, "2 eV": 18, "3 eV": 8.5, "5 eV": 7.3}, "plasmonic_quality_−ε1/ε2_at_633_nm": 0.06, "colour_CIELAB": {"L*": 78, "a*": -4, "b*": 12, "C*": 12}, "sunlight_absorbed_by_an_opaque_piece_percent": 44, "daylight_through_a_10_nm_film_percent": 29, "width_of_hyperbolic_range_eV": null, "absorption_of_a_small_sphere_in_water_um2_per_um3": {"400 to 700 nm": 21, "700 to 1350 nm": 7.1}, "mean_interband_ε2_from_800_to_2500_nm": 32}, "ground_state": {"method": "r²SCAN", "program": "dft", "energy_above_hull_meV_per_atom": 40, "magnetic_order": "antiferromagnetic"}, "notes_on_the_results": {"notes": ["The free electrons' plasma energy is 3.35 eV (3.9 at 5° from a, 3.9 at 5° from b and 2.0 along c). The plasmon is given for light polarised in the direction in which the crystal conducts best. That polarisation's ε₁ first rises through zero at 1.48 eV, but with an ε₂ of 19 that is too damped to count as a plasmon. The lowest zero that is sharp, or has little loss, is the plasmon at 13.41 eV.", "Up to 8 eV, the mean ε₂ of the transitions between bands has a local peak of 12 at 4.2 eV. For light polarised in the direction in which the crystal conducts best, the ε₂ of the transitions between bands is already over 1 at 0.3 eV, the lowest energy that is looked at, so no onset is given. A clear window, in which it stays under 1 just above the plasmon, is looked for only where the plasmon lies under 5 eV.", "Between 0.5 and 5 eV, a small sphere of it in water absorbs with its most prominent peak at 2.74 eV, where its cross-section for each volume is 32 μm² per μm³ and ε is −1.9 + 7.5i for the polarisation that absorbs most. By 5 eV that cross-section has risen further, to 73. The sphere's plasmon needs ε₁ near −3.5 and a small ε₂.", "From 1.64 eV to 1.95 eV, ε₁ is negative for one polarisation and positive for another, and that is the widest of several such stretches. But to count as hyperbolic it has to be larger in size than ε₂ in both, and no such range is 0.05 eV wide. Within that stretch it comes nearest at 1.88 eV, where ε is −1.4 + 18i at 3° from a and 1.7 + 19i along c.", "r²SCAN puts the filled d bands of Cu too high, so any transitions from them begin too low, in a true metal by some tenths of an eV. These are the figures of the magnetic order that is given, and can change much with that order. The plasma energy and colour can be far off if the moments are false. Its magnetic order, with its orbitals, has less symmetry than the structure, and so adds to any difference between polarisations. Domains, or warmth, would average that part out.", "The order of its spins splits polarisations that the structure makes alike, so its contrast between polarisations and any hyperbolic range may owe something to that order, and aren't given as values.", "The remaining notes are on the crystal's structure and ground state.", "The crystal lies 40 meV per atom above another structure of this formula, one from Alexandria in space group P4/mmm.", "In its magnetic order, a distortion strains the crystal by up to 1.9%, which is averaged out in the structure that is given."]}, "run_times": {"this_property": ["r²SCAN single point with independent-particle optics (16 atoms, 864 k-points, 256 bands, k·p interpolation between the k-points, spin-polarised): 4.3 min on 16 vCPUs (Intel Xeon)."]}}